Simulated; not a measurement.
{"formula": "ZnAlON", "space_group": "Pmc2_1", "property": "refractive index and optical absorption", "method": {"name": "r²SCAN by independent particles, moved to HSE06's gap, without excitons, local fields, phonons or spin–orbit coupling", "program": "dft", "known_error": "In our tests on 54 crystals with direct gaps over 1.2 eV, it missed the refractive index measured below the gap by 3% on average, while Abbe numbers were about a quarter too high, and absorption near the edge was often only half the measured."}, "notes": ["The onsets share the error of HSE06's gap. In our tests on 150 semiconductors to which it gave 1 to 4 eV, HSE06 missed the measured gap by 0.3 eV on average, and was up to about 1 eV too narrow in ionic ones.", "The remaining notes are on the crystal's structure and ground state.", "The gap of an oxide of Zn, Cd, In or tetravalent Sn in r²SCAN is often half the real one."], "values": {"refractive_index_at_long_wavelengths": 1.97, "electronic_permittivity": 3.87, "refractive_index_at_589_nm": 2.01, "refractive_index_at_589_nm_by_polarisation": {"along a": 1.97, "along b": 2.02, "along c": 2.04}, "birefringence_at_long_wavelengths": 0.056, "birefringence_at_589_nm": 0.065, "abbe_number": 30, "onset_of_direct_absorption_at_1_per_μm_eV": 3.91, "onset_above_band_gap_eV": 0.46, "onset_of_direct_absorption_at_10_per_μm_eV": 4.68, "direct_absorption_at_589_nm_per_μm": 0, "efficiency_of_an_ideal_solar_cell_0.5_μm_thick_by_direct_absorption_percent": 0.1}, "structure": {"cell": {"a": 3.146, "b": 5.514, "c": 5.085}, "sites": [["Zn", "2a", 0, 0.1505, 0], ["Al", "2b", 0.5, 0.3352, 0.4871], ["O", "2b", 0.5, 0.3609, 0.8455], ["N", "2a", 0, 0.1899, 0.3849]], "relaxed_in": "r²SCAN", "starting_structure": "a calculated one from the Open Quantum Materials Database"}, "ground_state": {"method": "r²SCAN", "program": "dft", "energy_above_hull_meV_per_atom": 0, "magnetic_order": "none"}, "notes_on_the_results": {"notes": ["Every transition is moved up by 0.98 eV, which makes the least direct gap 3.88 eV, as in HSE06. The band gap in HSE06 is 3.44 eV, and without phonons nothing is absorbed between the two.", "The transition across r²SCAN's least direct gap, at Γ, is allowed: its Kane energy 2|p|²/m is 2.5 eV, as a mean over polarisations (0.00 along a, 7.6 along b and 0.00 along c). Another strong transition lies only 0.04 eV higher, and isn't counted.", "Some polarisation reaches 1 per μm at 3.88 eV, and at 4.19 eV all of them do, a spread of 0.31 eV. By axis, it is first reached at 4.19 eV along a, 3.88 eV along b and 3.91 eV along c.", "Up to 11 eV, the mean ε₂, smoothed, has peaks of 2.8 at 6.8 eV, 5.8 at 8.6 eV and 4.3 at 10.3 eV."]}, "run_times": {"this_property": ["HSE06 single point with band energies (8 atoms, 108 k-points, bands at 4 k-points): 27 s on 16 vCPUs (AMD EPYC).", "r²SCAN single point with independent-particle optics, 2 runs (8 atoms, 200 k-points): 7 s (1 k-point for the optics, 13 empty bands) and 73 s (22 empty bands) on 4 vCPUs (AMD EPYC).", "Together these used 13 vCPU-minutes."]}}